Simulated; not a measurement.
{"material": "La₀.₅Y₀.₅ScO₃/SrZr₀.₇₅Hf₀.₂₅O₃ on SrZr₀.₇₅Hf₀.₂₅O₃(001)", "family": "junctions of perovskite oxides", "design": {"substrate": "SrZr0.75Hf0.25O3", "face": "001", "first": "La0.5Y0.5ScO3", "second": "SrZr0.75Hf0.25O3"}, "junction": "La₀.₅Y₀.₅ScO₃/SrZr₀.₇₅Hf₀.₂₅O₃ on SrZr₀.₇₅Hf₀.₂₅O₃(001)", "structure": "perovskite", "substrate": "SrZr₀.₇₅Hf₀.₂₅O₃", "face": "(001)", "method": {"program": "dft", "version": "0.2.0 for most permittivities and relaxations of superlattices", "settings": "PAW at 520 eV. Each layer is relaxed in r²SCAN as a strained bulk crystal. Its band edges are those of a dielectric-dependent hybrid, which is PBE0 with its share of exact exchange set once to the inverse of the layer's electronic permittivity in r²SCAN. r²SCAN adds the shifts from a finer k-mesh and from spin–orbit coupling. The potentials at the atoms of an r²SCAN superlattice line up the two layers, whose middles are held while the interfaces relax, and the barriers are the mean of its two interfaces'."}, "check_against_measurements": {"summary": "The barrier for holes was compared with five measured junctions (Schafranek et al., 2011; Treske et al., 2015; Baniecki et al., 2017; Kim et al., 2019; Hoffmann et al., 2026), which are too few for a verdict. Two of the five are photoemission values that their authors think 0.3 and 0.4 eV too small, and two more junctions were left out since laboratories disagree. Its mean error was 0.58 eV in a value, more than the measured values' mean size of 0.34 eV, and 0.43 eV in a change between two junctions, which beats predicting no change (0.73 eV) only through one of the five. Two barriers calculated as 1.1 eV were measured as 0.16 and 0.30 eV, and one calculated as −0.54 eV as 0.15 eV. HSE06, which hadn't been chosen beforehand, did better on the same five, with 0.37 eV in a value and 0.16 eV in a change. The barrier for electrons did worse than predicting no change, with a mean error of 1.2 eV on six junctions, whose values were derived from valence offsets and gaps, or from tunnelling fits that their authors call underestimates (Kim et al., 2017 and 2019; Cho et al., 2021). Alloys and the gaps are unchecked.", "properties": {"barrier for holes": {"bar": "missed, with too few cases, an error in a change of 0.43 eV, against a bar of 0.35 and 0.73 for predicting no change, and an error in a value of 0.58 eV, against a bar of 0.17", "least_change_taken_as_resolved": "0.75 eV"}}, "failed": {"barrier for electrons": "an error in a change of 0.83 eV, against a bar of 0.13 and 0.27 for predicting no change"}}, "warnings": "An alloy is one small ordered cell, the interfaces are undoped, and the atoms don't vibrate. Whether a layer could be grown, or would relax its strain, separate or take another structure, is untested. Each bulk layer keeps a centre of inversion, so a ferroelectric is calculated unpolarised. The superlattice's free planes can polarise. In five junctions with a titanate, barring their moves in the plane changed the r²SCAN line-up by up to 0.05 eV. Relaxed in the DFT code's r²SCAN, eleven alloys' lattice constants lay from 0.1% below to 0.8% above the interpolated ones, so an alloy's strains can be out by that much. Two B cations in equal amounts are in rock-salt order, whose gap may be far from a random alloy's. The layers share an AO plane at one interface and a BO₂ plane at the other, and the barriers are the mean of the two. Those planes leave no charge even where the cations' valences differ, so any electron gas is left out.", "definitions": "The barrier for electrons is the second layer's conduction edge less the first's, and that for holes is the first's valence edge less the second's. Of the four methods, the last is the result, and the only one that the check against measurements speaks of. The substrate only sets the lattice in the plane. Strain is positive under tension, against a lattice that in an alloy is interpolated linearly between calculated ones.", "barriers_from_the_first_layer_into_the_second_eV": {"r²SCAN": {"electrons": -0.448, "holes": 0.507}, "HSE06": {"electrons": -0.736, "holes": 0.545}, "dielectric-dependent hybrid": {"electrons": -0.655, "holes": 0.646}, "that hybrid with spin–orbit coupling": {"electrons": -0.67, "holes": 0.652}}, "calculated_alignment": "staggered (type II)", "layers": [{"material": "La₀.₅Y₀.₅ScO₃", "is_an_ordered_model_of_an_alloy": true, "strains_along_the_cell_vectors_in_the_plane_percent": [2.67, 2.67], "principal_strains_in_the_plane_percent": [2.67, 2.67], "strain_along_the_growth_percent": -1.85, "mean_bonds_A": {"Sc–O": 2.129}, "mean_B_O_B_angles_degrees": {"in the plane": 145.5, "across the plane": 139.7}, "electronic_permittivity_r2scan": 4.5, "share_of_exact_exchange": 0.222, "orbitals_of_the_edges_r2scan": {"valence": {"O 2p": 0.983, "La 5d": 0.006}, "conduction": {"O 2p": 0.036, "Sc 3d": 0.693, "La 5d": 0.091, "La 4f": 0.147, "Y 4d": 0.032}}, "gap_eV": {"r²SCAN": 4.309, "HSE06": 5.584, "dielectric-dependent hybrid": 6.051, "that hybrid with spin–orbit coupling": 6.051}, "structure_before_relaxing_A": {"symbols": ["O", "O", "O", "O", "O", "O", "O", "O", "O", "O", "O", "O", "Sc", "Sc", "Sc", "Sc", "La", "Y", "La", "Y"], "cell": [[5.804, 0.0, 0.0], [0.0, 5.804, 0.0], [0.0, 0.0, 7.869541]], "positions": [[1.3059, 1.5961, -0.196727], [4.2079, 1.3059, 0.196727], [1.5961, 4.4981, -0.196727], [4.4981, 4.2079, 0.196727], [0.290216, 0.0, 1.967385], [2.611784, 2.902, 1.967385], [1.3059, 1.5961, 4.131498], [4.2079, 1.3059, 3.738043], [1.5961, 4.4981, 4.131498], [4.4981, 4.2079, 3.738043], [-0.290216, 0.0, 5.902156], [3.192216, 2.902, 5.902156], [0.0, 0.0, 0.0], [2.902, 2.902, 0.0], [0.0, 0.0, 3.934771], [2.902, 2.902, 3.934771], [2.902, 0.0, 1.967385], [0.0, 2.902, 1.967385], [2.902, 0.0, 5.902156], [0.0, 2.902, 5.902156]]}, "structure_after_relaxing_A": {"symbols": ["O", "O", "O", "O", "O", "O", "O", "O", "O", "O", "O", "O", "Sc", "Sc", "Sc", "Sc", "La", "Y", "La", "Y"], "cell": [[5.804, 0.0, 0.0], [0.0, 5.804, 0.0], [0.0, 0.0, 7.84699]], "positions": [[1.115309, 1.801539, 7.361059], [4.054273, 1.144202, 0.401067], [1.749727, 4.659798, 7.445923], [4.688691, 4.002461, 0.485931], [0.586679, 0.359645, 1.961747], [2.173727, 3.091864, 1.961747], [1.115309, 1.801539, 4.409426], [4.054273, 1.144202, 3.522428], [1.749727, 4.659798, 4.324562], [4.688691, 4.002461, 3.437564], [5.217321, -0.359645, 5.885242], [3.630273, 2.712136, 5.885242], [-0.0, -0.0, 0.0], [2.902, 2.902, 0.0], [-0.0, -0.0, 3.923495], [2.902, 2.902, 3.923495], [2.933996, -0.278732, 1.961747], [-0.045816, 2.606897, 1.961747], [2.870004, 0.278732, 5.885242], [0.045816, 3.197103, 5.885242]]}}, {"material": "SrZr₀.₇₅Hf₀.₂₅O₃", "is_an_ordered_model_of_an_alloy": true, "strains_along_the_cell_vectors_in_the_plane_percent": [0.0, 0.0], "principal_strains_in_the_plane_percent": [0.0, 0.0], "strain_along_the_growth_percent": -0.09, "mean_bonds_A": {"Zr–O": 2.099, "Hf–O": 2.086}, "mean_B_O_B_angles_degrees": {"in the plane": 156.6, "across the plane": 156.0}, "electronic_permittivity_r2scan": 4.2, "share_of_exact_exchange": 0.238, "orbitals_of_the_edges_r2scan": {"valence": {"O 2p": 0.988}, "conduction": {"O 2p": 0.023, "Zr 4d": 0.855, "Hf 5d": 0.12}}, "gap_eV": {"r²SCAN": 4.368, "HSE06": 5.393, "dielectric-dependent hybrid": 6.042, "that hybrid with spin–orbit coupling": 6.032}, "structure_before_relaxing_A": {"symbols": ["O", "O", "O", "O", "O", "O", "O", "O", "O", "O", "O", "O", "Zr", "Zr", "Zr", "Hf", "Sr", "Sr", "Sr", "Sr"], "cell": [[5.804, 0.0, 0.0], [0.0, 5.804, 0.0], [0.0, 0.0, 8.208]], "positions": [[1.3059, 1.5961, -0.205202], [4.2079, 1.3059, 0.205202], [1.5961, 4.4981, -0.205202], [4.4981, 4.2079, 0.205202], [0.290197, 0.0, 2.052], [2.611803, 2.902, 2.052], [1.3059, 1.5961, 4.309202], [4.2079, 1.3059, 3.898798], [1.5961, 4.4981, 4.309202], [4.4981, 4.2079, 3.898798], [-0.290197, 0.0, 6.156], [3.192197, 2.902, 6.156], [0.0, 0.0, 0.0], [2.902, 2.902, 0.0], [0.0, 0.0, 4.104], [2.902, 2.902, 4.104], [2.902, 0.0, 2.052], [0.0, 2.902, 2.052], [2.902, 0.0, 6.156], [0.0, 2.902, 6.156]]}, "structure_after_relaxing_A": {"symbols": ["O", "O", "O", "O", "O", "O", "O", "O", "O", "O", "O", "O", "Zr", "Zr", "Zr", "Hf", "Sr", "Sr", "Sr", "Sr"], "cell": [[5.804, 0.0, 0.0], [0.0, 5.804, 0.0], [0.001182, -0.001475, 8.200839]], "positions": [[1.2423, 1.660645, 7.882617], [4.14312, 1.240503, 0.31573], [1.662062, 4.562022, 7.885109], [4.562881, 4.14188, 0.318221], [0.427132, 0.10149, 2.051352], [2.480198, 2.998995, 2.059331], [1.267858, 1.646367, 4.415874], [4.157323, 1.264463, 3.786809], [1.647859, 4.538062, 4.41403], [4.537324, 4.156158, 3.784964], [5.37805, -0.102965, 6.149487], [3.324984, 2.803531, 6.141507], [0.0, 0.0, 0.0], [2.902, 2.902, 0.0], [0.000591, -0.000737, 4.100419], [2.902591, 2.901263, 4.100419], [2.936451, -0.163901, 2.0568], [-0.033305, 2.739216, 2.056202], [2.86873, 0.162426, 6.144039], [0.034487, 3.06331, 6.144637]]}}], "superlattice": {"thicknesses_A": {"La₀.₅Y₀.₅ScO₃": 21.6, "SrZr₀.₇₅Hf₀.₂₅O₃": 26.7}, "atoms_held": [1, 3, 6, 8, 11, 14, 17, 20, 23, 26, 29, 31, 34, 36, 39, 42, 45, 48, 51, 53, 56, 59, 63, 66, 70, 73, 76, 79, 82, 85, 89, 92, 95, 98, 102, 105, 108, 111, 115, 118], "structure_before_relaxing_A": {"symbols": ["O", "O", "O", "O", "O", "O", "O", "O", "O", "O", "O", "O", "O", "O", "O", "O", "O", "O", "O", "O", "O", "O", "O", "O", "O", "O", "O", "O", "O", "O", "O", "O", "O", "Sc", "Sc", "Sc", "Sc", "Sc", "Sc", "Sc", "Sc", "Sc", "Sc", "Sc", "La", "La", "La", "Y", "Y", "Y", "La", "La", "Y", "Y", "Y", "O", "O", "O", "O", "O", "O", "O", "O", "O", "O", "O", "O", "O", "O", "O", "O", "O", "O", "O", "O", "O", "O", "O", "O", "O", "O", "O", "O", "O", "O", "O", "O", "O", "O", "O", "O", "O", "O", "O", "Zr", "Zr", "Zr", "Zr", "Zr", "Zr", "Zr", "Zr", "Zr", "Zr", "Hf", "Hf", "Hf", "Sr", "Sr", "Sr", "Sr", "Sr", "Sr", "Sr", "Sr", "Sr", "Sr", "Sr", "Sr", "Sr"], "cell": [[5.804, 0.0, 0.0], [0.0, 5.804, 0.0], [0.003842, -0.004794, 48.231949]], "positions": [[1.119151, 1.796745, 47.746018], [1.115309, 1.801539, 7.361059], [1.115309, 1.801539, 15.208049], [4.054273, 1.144202, 8.248057], [4.054273, 1.144202, 16.095047], [1.753568, 4.655004, 47.830882], [1.749727, 4.659798, 7.445923], [1.749727, 4.659798, 15.292913], [4.688691, 4.002461, 8.332921], [4.688691, 4.002461, 16.179911], [0.586679, 0.359645, 1.961747], [0.586679, 0.359645, 9.808737], [0.586679, 0.359645, 17.655727], [2.173727, 3.091864, 1.961747], [2.173727, 3.091864, 9.808737], [2.173727, 3.091864, 17.655727], [1.115309, 1.801539, 4.409426], [1.115309, 1.801539, 12.256416], [1.115309, 1.801539, 20.103406], [4.054273, 1.144202, 3.522428], [4.054273, 1.144202, 11.369418], [4.054273, 1.144202, 19.216408], [1.749727, 4.659798, 4.324562], [1.749727, 4.659798, 12.171552], [1.749727, 4.659798, 20.018542], [4.688691, 4.002461, 3.437564], [4.688691, 4.002461, 11.284554], [4.688691, 4.002461, 19.131544], [5.217321, 5.444355, 5.885242], [5.217321, 5.444355, 13.732232], [3.630273, 2.712136, 5.885242], [3.630273, 2.712136, 13.732232], [3.630273, 2.712136, 21.579222], [-0.0, -0.0, 0.0], [5.804, -0.0, 7.84699], [5.804, -0.0, 15.69398], [2.902, 2.902, 7.84699], [2.902, 2.902, 15.69398], [5.804, -0.0, 3.923495], [5.804, -0.0, 11.770485], [5.804, -0.0, 19.617475], [2.902, 2.902, 3.923495], [2.902, 2.902, 11.770485], [2.902, 2.902, 19.617475], [2.933996, 5.525268, 1.961747], [2.933996, 5.525268, 9.808737], [2.933996, 5.525268, 17.655727], [5.758184, 2.606897, 1.961747], [5.758184, 2.606897, 9.808737], [5.758184, 2.606897, 17.655727], [2.870004, 0.278732, 5.885242], [2.870004, 0.278732, 13.732232], [0.045816, 3.197103, 5.885242], [0.045816, 3.197103, 13.732232], [0.045816, 3.197103, 21.579222], [1.241414, 1.661751, 23.31121], [1.242596, 1.660276, 31.512049], [1.243778, 1.658801, 39.712888], [4.143416, 1.240134, 23.945162], [4.144598, 1.238659, 32.146001], [4.14578, 1.237184, 40.34684], [4.14312, 1.240503, 0.31573], [1.661176, 4.563128, 23.313702], [1.662358, 4.561653, 31.514541], [1.66354, 4.560178, 39.71538], [4.563177, 4.141511, 23.947653], [4.564359, 4.140036, 32.148492], [4.565541, 4.138561, 40.349331], [4.562881, 4.14188, 0.318221], [0.427428, 0.101121, 25.680784], [0.42861, 0.099646, 33.881623], [0.429792, 0.098171, 42.082462], [2.480494, 2.998626, 25.688763], [2.481676, 2.997151, 33.889602], [2.482858, 2.995676, 42.090441], [1.268154, 1.645998, 28.045306], [1.269336, 1.644523, 36.246145], [1.270518, 1.643048, 44.446984], [4.157619, 1.264094, 27.416241], [4.158801, 1.262619, 35.61708], [4.159983, 1.261144, 43.817919], [1.648155, 4.537693, 28.043462], [1.649337, 4.536218, 36.244301], [1.650519, 4.534743, 44.44514], [4.53762, 4.155789, 27.414396], [4.538802, 4.154314, 35.615235], [4.539984, 4.152839, 43.816074], [5.377164, 5.702141, 21.57808], [5.378346, 5.700666, 29.778919], [5.379528, 5.699191, 37.979758], [5.38071, 5.697716, 46.180597], [3.32528, 2.803162, 29.770939], [3.326462, 2.801687, 37.971778], [3.327644, 2.800212, 46.172617], [5.804296, -0.000369, 23.629432], [5.805478, -0.001844, 31.830271], [5.80666, -0.003319, 40.03111], [2.902296, 2.901631, 23.629432], [2.903478, 2.900156, 31.830271], [2.90466, 2.898681, 40.03111], [2.902, 2.902, 0.0], [5.804887, -0.001106, 27.729851], [5.806069, -0.002581, 35.93069], [5.807251, -0.004056, 44.131529], [2.902887, 2.900894, 27.729851], [2.904069, 2.899419, 35.93069], [2.905251, 2.897944, 44.131529], [2.936747, 5.63973, 25.686232], [2.937929, 5.638255, 33.887071], [2.939111, 5.63678, 42.08791], [5.770991, 2.738847, 25.685634], [5.772173, 2.737372, 33.886473], [5.773355, 2.735897, 42.087312], [2.867844, 0.163532, 21.572632], [2.869026, 0.162057, 29.773471], [2.870208, 0.160582, 37.97431], [2.87139, 0.159107, 46.175149], [0.034783, 3.062941, 29.774069], [0.035965, 3.061466, 37.974908], [0.037147, 3.059991, 46.175747]]}, "structure_after_relaxing_A": {"symbols": ["O", "O", "O", "O", "O", "O", "O", "O", "O", "O", "O", "O", "O", "O", "O", "O", "O", "O", "O", "O", "O", "O", "O", "O", "O", "O", "O", "O", "O", "O", "O", "O", "O", "Sc", "Sc", "Sc", "Sc", "Sc", "Sc", "Sc", "Sc", "Sc", "Sc", "Sc", "La", "La", "La", "Y", "Y", "Y", "La", "La", "Y", "Y", "Y", "O", "O", "O", "O", "O", "O", "O", "O", "O", "O", "O", "O", "O", "O", "O", "O", "O", "O", "O", "O", "O", "O", "O", "O", "O", "O", "O", "O", "O", "O", "O", "O", "O", "O", "O", "O", "O", "O", "O", "Zr", "Zr", "Zr", "Zr", "Zr", "Zr", "Zr", "Zr", "Zr", "Zr", "Hf", "Hf", "Hf", "Sr", "Sr", "Sr", "Sr", "Sr", "Sr", "Sr", "Sr", "Sr", "Sr", "Sr", "Sr", "Sr"], "cell": [[5.804, 0.0, 0.0], [0.0, 5.804, 0.0], [0.003842, -0.004794, 48.231949]], "positions": [[1.217887, 1.732437, 47.888054], [1.115309, 1.801539, 7.361059], [1.113499, 1.797837, 15.203814], [4.054273, 1.144202, 8.248057], [4.042026, 1.131705, 16.092677], [1.800729, 4.669847, 47.928469], [1.749727, 4.659798, 7.445923], [1.744711, 4.655669, 15.293846], [4.688691, 4.002461, 8.332921], [4.679771, 4.004922, 16.214985], [0.584737, 0.338419, 1.97466], [0.586679, 0.359645, 9.808737], [0.591788, 0.359852, 17.661899], [2.181268, 3.08284, 1.967141], [2.173727, 3.091864, 9.808737], [2.179618, 3.086975, 17.664919], [1.120419, 1.807268, 4.410923], [1.115309, 1.801539, 12.256416], [1.087962, 1.809479, 20.078936], [4.072492, 1.170255, 3.508628], [4.054273, 1.144202, 11.369418], [4.074096, 1.176571, 19.194852], [1.762472, 4.672491, 4.31881], [1.749727, 4.659798, 12.171552], [1.65309, 4.574488, 20.034764], [4.682205, 4.010621, 3.427869], [4.688691, 4.002461, 11.284554], [4.680054, 4.005269, 19.205293], [5.2158, 5.441787, 5.884968], [5.217321, 5.444355, 13.732232], [3.632336, 2.713459, 5.886118], [3.630273, 2.712136, 13.732232], [3.614692, 2.788355, 21.637377], [0.043542, -0.007319, -0.036508], [5.804, 0.0, 7.84699], [5.803031, 0.003142, 15.700881], [2.902, 2.902, 7.84699], [2.89585, 2.899184, 15.703813], [5.807162, -0.005895, 3.919215], [5.804, 0.0, 11.770485], [5.808694, 0.024416, 19.627763], [2.90531, 2.922151, 3.931929], [2.902, 2.902, 11.770485], [2.879037, 2.886283, 19.635897], [2.930739, 5.574418, 1.948509], [2.933996, 5.525268, 9.808737], [2.936374, 5.52553, 17.671992], [5.72323, 2.576141, 1.959457], [5.758184, 2.606897, 9.808737], [5.749594, 2.610543, 17.69568], [2.869982, 0.28451, 5.887436], [2.870004, 0.278732, 13.732232], [0.046109, 3.194226, 5.891253], [0.045816, 3.197103, 13.732232], [0.065062, 3.253935, 21.454485], [1.110595, 1.78386, 23.129849], [1.242596, 1.660276, 31.512049], [1.241779, 1.659877, 39.709596], [4.063338, 1.222321, 23.969479], [4.144598, 1.238659, 32.146001], [4.140616, 1.237747, 40.342365], [4.166395, 1.281644, 0.453331], [1.585346, 4.544795, 23.228027], [1.662358, 4.561653, 31.514541], [1.662176, 4.562159, 39.713989], [4.504467, 4.187678, 24.022041], [4.564359, 4.140036, 32.148492], [4.562968, 4.13798, 40.346042], [4.638104, 4.06496, 0.474664], [0.445548, 0.145478, 25.649341], [0.42861, 0.099646, 33.881623], [0.421307, 0.104232, 42.083457], [2.454353, 2.988165, 25.668642], [2.481676, 2.997151, 33.889602], [2.475308, 2.995983, 42.084654], [1.272235, 1.6499, 28.048165], [1.269336, 1.644523, 36.246145], [1.263261, 1.654001, 44.445124], [4.16582, 1.282514, 27.408605], [4.158801, 1.262619, 35.61708], [4.149062, 1.268354, 43.816789], [1.644136, 4.545753, 28.020597], [1.649337, 4.536218, 36.244301], [1.644631, 4.539719, 44.436301], [4.526806, 4.176855, 27.396107], [4.538802, 4.154314, 35.615235], [4.526443, 4.16191, 43.80276], [5.282587, 5.492385, 21.625715], [5.384003, 5.704883, 29.76796], [5.379528, 5.699191, 37.979758], [5.364332, 5.675306, 46.182103], [3.320237, 2.81461, 29.762095], [3.326462, 2.801687, 37.971778], [3.339915, 2.804786, 46.167698], [5.758128, 0.051411, 23.59829], [5.805478, -0.001844, 31.830271], [5.804521, -0.002074, 40.038089], [2.908756, 2.934082, 23.599874], [2.903478, 2.900156, 31.830271], [2.902087, 2.900189, 40.026498], [2.86853, 2.9033, -0.043861], [5.807142, 0.011714, 27.71425], [5.806069, -0.002581, 35.93069], [5.793317, 0.004388, 44.153558], [2.896639, 2.903462, 27.715691], [2.904069, 2.899419, 35.93069], [2.897497, 2.908632, 44.11382], [2.938819, 5.634962, 25.71248], [2.937929, 5.638255, 33.887071], [2.930578, 5.64328, 42.081637], [5.757014, 2.768667, 25.670946], [5.772173, 2.737372, 33.886473], [5.768254, 2.737965, 42.086743], [2.853409, 0.234306, 21.572569], [2.868142, 0.16109, 29.771285], [2.870208, 0.160582, 37.97431], [2.869486, 0.179307, 46.12581], [0.033041, 3.066178, 29.771548], [0.035965, 3.061466, 37.974908], [0.02825, 3.082228, 46.169082]]}}, "run_times": ["r²SCAN relaxation of a strained layer in the DFT code, 4 runs (20 atoms): 77 to 111 s each on 16 vCPUs (AMD EPYC, Intel Xeon).", "r²SCAN bands and permittivity of a strained layer in the DFT code, 2 runs (20 atoms): 111 to 169 s each on 16 vCPUs (AMD EPYC, Intel Xeon).", "r²SCAN, HSE06, dielectric-dependent hybrid and spin–orbit levels of a strained layer in the DFT code, 2 runs (20 atoms): 284 to 461 s each on 16 vCPUs (Intel Xeon).", "r²SCAN relaxation of the superlattice (120 atoms): 471 s on 16 vCPUs (Intel Xeon)."]}